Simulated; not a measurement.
{"formula": "Ho3Mn3Ga2Si", "space_group": "P-62m", "property": "Bader charges", "method": {"name": "r²SCAN, with Bader's analysis of the density", "program": "our DFT code", "known_error": "In our tests on ten compounds of lanthanides with 4f in the core, our DFT code's charge on the lanthanide was 0.03 to 0.08 e higher than VASP's, and no other element's differed by more."}, "notes": ["Sites are numbered by element in the order of the structure's list, and are given only where an element's atoms differ by 0.05 e or more.", "A range is over the atoms of one site, which the magnetic order or its distortion makes unlike.", "A Bader charge is not an oxidation state: in a salt it's usually smaller, and in an alloy it also counts how the atoms share the space.", "Our own script averages the atoms' charges, and gives any maximum of the density on a bond between two like atoms of a non-metal or metalloid to those atoms.", "Electrons between the atoms, as in an electride, count as an atom's unless the density has a maximum there.", "The remaining notes are on the crystal's structure and ground state.", "A real form can lie above another if it is made at high pressure or temperature. DFT can also misrank two forms, as r²SCAN puts rutile above anatase, and hcp Co above bcc.", "Ho is calculated as trivalent, with its 4f electrons held in the core, so their moment and levels are left out. Its PAW file is pslibrary's, regenerated with an added f projector that was set by agreement with VASP.", "r²SCAN can give a metal moments that are too large, or that the real one lacks, and can choose the wrong order.", "r²SCAN's large moments on Mn made several metals' volumes over 5% too large in our tests."], "caution": "The crystal's structure or ground state is in some doubt; see the notes after the results.", "structure": {"cell": {"a": 7.047, "c": 4.115}, "sites": [["Ho", "3f", 0.4166, 0, 0], ["Mn", "3g", 0.7693, 0, 0.5], ["Ga", "2d", "1/3", "2/3", 0.5], ["Si", "1a", 0, 0, 0]], "relaxed_in": "r²SCAN", "starting_structure": "a calculated one from the Materials Project"}, "values": {"mean_charges_e": {"Ho": 1.45, "Mn": 0.1, "Ga": -1.57, "Si": -1.52}, "charges_of_unlike_sites_e": {"Mn": {"from": 0.08, "to": 0.13}}, "mean_basin_volumes_Å3": {"Ho": 17.1, "Mn": 17.1, "Ga": 25.4, "Si": 23.4}}, "ground_state": {"method": "r²SCAN", "program": "our DFT code", "energy_above_hull_meV_per_atom": 26, "magnetic_order_without_4f_moments": "antiferromagnetic"}, "notes_on_the_results": {"notes": ["The remaining notes are on the crystal's structure and ground state.", "The crystal lies 26 meV per atom above another structure of this formula, one from the Materials Project in space group P-6.", "A non-collinear magnetic order, of which none was calculated, is likely to be lower.", "In its magnetic order, a distortion strains the crystal by up to 0.6% and shifts atoms by up to 0.03 Å, which is averaged out in the structure that is given."]}, "run_times": {"this_property": ["Our DFT code, r²SCAN single point with Bader charges (18 atoms, 312 k-points, spin-polarised): 1.8 min on 16 vCPUs (AMD EPYC)."]}}